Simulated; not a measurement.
{"formula": "CaLaMnCrO6", "space_group": "Pc", "property": "refractive index and optical absorption", "method": {"name": "r²SCAN+U by independent particles, moved to HSE06's gap, without excitons, local fields, phonons or spin–orbit coupling", "program": "dft", "known_error": "We have no test on magnets, and in our tests on 54 other crystals with direct gaps over 1.2 eV, it missed the refractive index measured below the gap by 3% on average."}, "notes": ["In a magnet one shift for all transitions is crude, and those within an ion's own shell, which colour many such crystals, are missing. r²SCAN+U misplaces the f levels of La, so the transitions from or to them are unreliable.", "The onsets share the error of HSE06's gap. In our tests on 44 magnetic insulators of 3d metals, HSE06 missed the measured gap, mostly an edge of absorption, by 0.7 eV on average, and was usually too wide.", "Coordinates of k are in the reciprocal axes of the conventional cell.", "The remaining notes are on the crystal's structure and ground state.", "In our tests on oxides, the gap in r²SCAN with a U missed measured ones by 0.5 eV on average, and was about as often too wide as too narrow.", "r²SCAN+U can choose the wrong magnetic order, or give one to a crystal that really has none."], "values": {"refractive_index_at_long_wavelengths": 2.3, "electronic_permittivity": 5.29, "refractive_index_at_589_nm": 2.4, "birefringence_at_long_wavelengths": 0.009, "birefringence_at_589_nm": 0.01, "abbe_number": null, "onset_of_direct_absorption_at_1_per_μm_eV": 3.5, "onset_above_band_gap_eV": 0.96, "onset_of_direct_absorption_at_10_per_μm_eV": 3.79, "direct_absorption_at_589_nm_per_μm": 0, "efficiency_of_an_ideal_solar_cell_0.5_μm_thick_by_direct_absorption_percent": 1.0}, "structure": {"cell": {"a": 5.394, "b": 5.393, "c": 9.325, "beta": 125.25}, "sites": [["Ca", "2a", 0, 0.2159, 0], ["La", "2a", 0.4893, 0.2708, 0.4999], ["Mn", "2a", 0.2432, 0.2505, 0.7503], ["Cr", "2a", 0.7423, 0.2512, 0.2494], ["O", "2a", 0.0563, 0.0229, 0.281], ["O", "2a", 0.4163, 0.4718, 0.2129], ["O", "2a", 0.4834, 0.0313, 0.7189], ["O", "2a", 0.5579, 0.2579, 0.9945], ["O", "2a", 0.9393, 0.2373, 0.505], ["O", "2a", 1.0018, 0.4616, 0.7867]], "relaxed_in": "r²SCAN+U (U = 1.7 eV on Mn and 1 eV on Cr)", "starting_structure": "a calculated one from the Alexandria database"}, "ground_state": {"method": "r²SCAN+U", "program": "dft", "energy_above_hull_meV_per_atom": 0, "magnetic_order": "ferrimagnetic"}, "notes_on_the_results": {"notes": ["Every transition is moved up by 1.31 eV, which makes the least direct gap 3.27 eV, as in HSE06. The band gap in HSE06 is 2.54 eV, and without a phonon or the flip of a spin nothing is absorbed between the two.", "The transition across r²SCAN+U's least direct gap, at the zone-boundary point k = (0.5, 0.5, −0.5), is forbidden or nearly so: its Kane energy 2|p|²/m is under 0.01 eV. The first transition at that point whose mean Kane energy is 1 eV or more lies 1.01 eV higher.", "The polarisations' onsets lie close together: their spread, from where one reaches 1 per μm to where all do, is 0.04 eV.", "Up to 10 eV, the mean ε₂, smoothed, has peaks of 6.1 at 4.3 eV, 4.1 at 5.8 eV and 6.4 at 7.3 eV.", "The mean index rises by 0.0870 from 656 to 486 nm, for an Abbe number of 16.1, which doesn't count, since with the flip of a spin the crystal could absorb some of that light across its band gap.", "Sunlight (AM1.5G) offers 5.7 mA/cm² above the band gap of 2.54 eV, of which a film 500 nm thick on a mirror, with no reflection at its front, absorbs 0.5 by direct transitions. With only the radiative loss of a perfect absorber with that gap, a film's efficiency would be 1.0%."]}, "run_times": {"this_property": ["HSE06 single point with band energies (20 atoms, 32 k-points, bands at 2 k-points, spin-polarised): 88 s on 16 vCPUs (AMD EPYC).", "r²SCAN+U single point with independent-particle optics, 2 runs (20 atoms, 200 k-points, spin-polarised): 1.9 min (1 k-point for the optics, 82 empty bands) and 33 min (106 empty bands) on 16 vCPUs (AMD EPYC).", "Together these used 9.8 vCPU-hours."]}}